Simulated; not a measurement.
{"formula": "Cu2HgSiS4", "space_group": "Pmn2_1", "property": "surface energy and band edges", "of": {"face": "(0 1 0)", "termination": "2 S, with 2 Cu at 0.09 Å beneath it as cut"}, "method": {"name": "r²SCAN on a slab, with HSE06 for the band edges that are marked so", "program": "dft", "known_error": "In our tests on ten faces, ionisation energies were on average 0.4 eV off in HSE06 and 0.8 in r²SCAN, and up to 1.1 and 1.7 too low (MgO), and seven faces' affinities 0.3 and 0.4 eV off on average, and up to 0.9 and 1.2; the surface energy is untested."}, "notes": ["The cut breaks 8.4 Cu–S (2.32 Å) bonds per nm², for the two new faces together.", "The slab is bare and stoichiometric. A learned potential (PET-OMat) chose its cut and starting positions, from which r²SCAN relaxed it, with its middle held. A reconstruction may have been missed.", "The values leave out spin–orbit coupling.", "The remaining notes are on the crystal's structure and ground state.", "r²SCAN puts Cu's and Ag's filled d levels too high, so such a compound's gap is typically 0.6 to 1.1 eV too narrow, and can close."], "values": {"surface_energy_J_per_m2": 0.22, "ionisation_energy_eV": 5.19, "electron_affinity_eV": 4.46, "ionisation_energy_hse06_eV": 5.85, "electron_affinity_hse06_eV": 4.21, "gap_at_face_eV": 0.74, "tensile_surface_stress_averaged_over_directions_N_per_m": 0.0, "outer_atoms_move_out_from_slab_middle_A": {"S": 0.04}}, "structure": {"cell": {"a": 7.611, "b": 6.447, "c": 6.267}, "sites": [["Cu", "4b", 0.2489, 0.1734, 0], ["Hg", "2a", 0, 0.3479, 0.4949], ["Si", "2a", 0, 0.6812, 0.0056], ["S", "2a", 0, 0.3575, 0.0894], ["S", "2a", 0, 0.7117, 0.6648], ["S", "4b", 0.2228, 0.8407, 0.1362]], "relaxed_in": "r²SCAN", "starting_structure": "a calculated one from the Materials Project", "slab": {"atoms": 48, "thickness_A": 19.3, "surface_cell": {"a": 6.27, "b": 7.61, "gamma": 90.0}}}, "ground_state": {"method": "r²SCAN", "program": "dft", "energy_above_hull_meV_per_atom": 0, "magnetic_order": "none"}, "run_times": {"this_property": ["The learned potential PET-OMat, first guess at the structure, which DFT may not use (16 atoms): 11 s on 4 vCPUs (Intel Xeon).", "The learned potential PET-OMat, screening and relaxations of candidate slabs, 3 runs (at most 128 atoms): from 58 s (1 face) to 11 min (14 faces) on 16 vCPUs, summing to 14 min.", "r²SCAN relaxation in a fixed cell, 6 runs (cell with vacuum): from 70 s (48 atoms, 12 k-points, 3 steps) to 13 min (64 atoms, 8 k-points, 6 steps) on 16 vCPUs, summing to 48 min.", "r²SCAN single point, 8 runs (cell with vacuum): from 34 s (64 atoms, 3 k-points) to 8.0 min (96 atoms, 10 k-points) on 16 vCPUs, summing to 17 min.", "r²SCAN single point, 4 runs: from 25 s (16 atoms, 105 k-points) to 50 s (16 atoms, 120 k-points) on 4 vCPUs, summing to 2.6 min.", "r²SCAN single point with band energies, 3 runs (cell with vacuum): from 5.0 min (48 atoms, 20 k-points, bands at 16 k-points) to 23 min (96 atoms, 10 k-points, bands at 14 k-points) on 16 vCPUs (AMD EPYC), summing to 40 min.", "r²SCAN single point with band energies, 2 runs (16 atoms, bands at 1 k-point): 16 s (54 k-points) and 19 s (64 k-points) on 4 vCPUs (AMD EPYC).", "HSE06 single point with band energies (16 atoms, 54 k-points, bands at 2 k-points): 1.7 min on 16 vCPUs (AMD EPYC).", "HSE06 single point, 2 runs (cell with vacuum): 6.1 min (32 atoms, 9 k-points) and 69 min (48 atoms, 6 k-points) on 16 vCPUs (AMD EPYC).", "HSE06 single point (64 atoms, 3 k-points, cell with vacuum): 11 min on 32 vCPUs (AMD EPYC).", "Together these used 58 vCPU-hours.", "These runs were for 3 cuts of its faces together."]}}